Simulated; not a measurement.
{"formula": "Ca2BiIrO6", "space_group": "R-3", "property": "Bader charges", "method": {"name": "r²SCAN, with Bader's analysis of the density", "program": "our DFT code", "known_error": "In our tests on over 100 crystals, our DFT code's and VASP's mean charges of an element differed by 0.01 e in the median, and by about 0.3 e at most, in perchlorates, where our DFT code's match a calculation with all the electrons."}, "notes": ["A Bader charge is not an oxidation state: in a salt it's usually smaller, and in an alloy it also counts how the atoms share the space.", "Our own script averages the atoms' charges, and gives any maximum of the density on a bond between two like atoms of a non-metal or metalloid to those atoms.", "The values leave out spin–orbit coupling.", "The remaining notes are on the crystal's structure and ground state.", "The magnetic orders were compared without spin–orbit coupling, which is strong on Ir, and can change which is lowest.", "r²SCAN can choose the wrong magnetic order, or give one to a crystal that really has none."], "caution": "The crystal's structure or ground state is in some doubt; see the notes after the results.", "values": {"mean_charges_e": {"Ca": 1.6, "Bi": 1.96, "Ir": 2.0, "O": -1.19}, "mean_basin_volumes_Å3": {"Ca": 12.2, "Bi": 17.6, "Ir": 11.4, "O": 13.6}}, "structure": {"cell": {"a": 5.881, "c": 13.542}, "sites": [["Ca", "6c", 0, 0, 0.2749], ["Bi", "3a", 0, 0, 0], ["Ir", "3b", 0, 0, 0.5], ["O", "18f", 0.0329, 0.2898, 0.584]], "relaxed_in": "r²SCAN", "starting_structure": "a calculated one, made by putting other elements into a structure from the Materials Project or the Crystallography Open Database and relaxing it with the learned potential PET-OMat"}, "ground_state": {"method": "r²SCAN", "program": "our DFT code", "energy_above_hull_meV_per_atom": 100, "magnetic_order": "antiferromagnetic"}, "notes_on_the_results": {"notes": ["The remaining notes are on the crystal's structure and ground state.", "The Ir ions lie on a symmetry axis and, by a rough count from the net moment, may have their d level partly filled. Uniform strains that split it led to no clearly lower state, but no run started from a Jahn–Teller distortion that alternates from ion to ion. So r²SCAN could have missed a gap that needs such a distortion, or an order of the orbitals or charges.", "Without a U, the gap in r²SCAN of a compound with moments on an open d shell can be several times too narrow.", "Spin–orbit coupling takes the ground state's largest spin moment from 0.77 to 0.53 μB."]}, "run_times": {"this_property": ["Our DFT code, r²SCAN single point with Bader charges (20 atoms, 392 k-points, spin-polarised): 65 s on 16 vCPUs (Intel Xeon)."]}}